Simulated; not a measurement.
{"formula": "ScRh2Ge", "space_group": "I4/mmm", "property": "electric field gradients and quadrupole couplings", "method": {"name": "r²SCAN", "program": "dft", "known_error": "In our tests on 74 crystals, 83 quadrupole couplings of various elements lay typically 10% from the measured ones, and within 25% four times in five, though small ones can be far off."}, "notes": ["The gradients are for atoms at rest. Vzz is the tensor's principal value of largest size. A coupling is the size of eQVzz/h, for the isotope's tabulated quadrupole moment Q (Stone, IAEA, INDC(NDS)-0833, 2021)."], "caution": "Some of these results are doubtful; see the notes after them.", "structure": {"cell": {"a": 4.169, "c": 6.845}, "sites": [["Sc", "2a", 0, 0, 0], ["Rh", "4d", 0, 0.5, 0.25], ["Ge", "2b", 0, 0, 0.5]], "relaxed_in": "r²SCAN", "starting_structure": "a calculated one from the Alexandria database"}, "values": {"sites": {"Sc": {"Vzz_1e21_V_per_m2": -0.84, "asymmetry": 0.0, "Vzz_axis": "along c", "isotope": "45Sc", "quadrupole_coupling_size_MHz": 4.47, "highest_NQR_line_MHz": 0.959}, "Rh": {"Vzz_1e21_V_per_m2": 2.58, "asymmetry": 0.0}, "Ge": {"Vzz_1e21_V_per_m2": -0.39, "asymmetry": 0.0, "isotope": "73Ge", "quadrupole_coupling_size_MHz": 1.87, "highest_NQR_line_MHz": 0.311}}}, "ground_state": {"method": "r²SCAN", "program": "dft", "energy_above_hull_meV_per_atom": 19, "magnetic_order": "none"}, "notes_on_the_results": {"notes": ["At Rh and Ge, a coarser mesh of k-points may change the gradient by up to a quarter, or by 0.04 × 10²¹ V/m² where it is small.", "The remaining notes are on the crystal's structure and ground state.", "Learned potentials relaxed some other structures of this formula and put them higher, and DFT didn't calculate them, so one may still be lower."]}, "run_times": {"this_property": ["r²SCAN single point with electric field gradients (4 atoms, 18,000 k-points): 14 s on 16 vCPUs (AMD EPYC).", "r²SCAN single point with electric field gradients (4 atoms, 6,400 k-points): 31 s on 4 vCPUs (AMD EPYC).", "Together these used 5.8 vCPU-minutes."]}}